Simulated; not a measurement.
{"what": "Decomposition of Pt(acac)2 in the gas", "formula": "PtC10H14O4", "abbreviations": {"acac": "acetylacetonate, C5H7O2"}, "about": "The first step by which one uncharged molecule falls into two, in the gas, which competes with atomic layer deposition. Routes of several steps, chains of radicals, reactions between molecules and those on surfaces weren't searched, and any of them can be far faster. The molecule is a precursor, a co-reactant or a possible by-product of a cycle that deposits a conductor, and may never have been made. Formulas show which atoms are joined, and no multiple bonds.", "method": {"program": "The DFT code, in Gaussian basis sets, with all electrons and scalar relativity (X2C), but for the values that are marked as in plane waves.", "search": "The learned potential OrbMol-v2 searched each species' shapes, conformers and spins. It also ranked the breaking of every bond outside a ring, and the usual eliminations, in which an atom or group moves through a ring of up to six to another that then leaves. It sought the saddles of up to six with low products. DFT followed the loss of each ligand from a metal, and what the potential found likeliest of the rest. Retro-ene steps, those that break two bonds of a ring, and most within one alkyl group weren't searched.", "structures": "The lowest few forms of each low spin, and the saddles, were relaxed in PBE0-D3(BJ), which also gave the harmonic vibrations. That used x2c-TZVPPall on C and H, and the energies' basis on other atoms.", "energies": "Single points on those structures, each with a search for lower electronic states, in x2c-TZVPPall (quadruple zeta from K on) with added diffuse functions, and with no counterpoise correction. Open shells are unrestricted, and so is a singlet where that lowers it. Each species has the spin that is lowest in ωB97M-V, which is the main method, and a saddle has the molecule's. ωB97M(2) is a double hybrid, which can fail badly for a partly filled d shell.", "CCSD(T)": "On restricted Hartree–Fock orbitals, in x2c-TZVPPall, plus MP2's change on going to x2c-QZVPPall with added diffuse functions. Hf to Hg instead have cc-pwCVTZ-PP and cc-pwCVQZ-PP, with core potentials. The valence is correlated, with any shells just under it. It isn't extrapolated to a complete basis.", "plane_waves": "Four functionals that are used on metals' surfaces are shown for comparison, and enter no rate. They are PAW single points on the same structures and spins, with 10 Å or more between periodic images, and cutoffs centred on 510 or 570 eV. RPBE has no dispersion, and optB88-vdW is close kin to rev-vdW-DF2, so their agreement shows little.", "thermal_terms": "An ideal gas of rigid rotors with unscaled harmonic vibrations, in one conformer. The entropy of modes under about 100 cm⁻¹ is damped by Grimme's formula. All the methods share these terms, and the spin–orbit shift.", "charges_and_bond_orders": "Intrinsic charges come from the DFT code's own form of intrinsic atomic orbitals, and bond orders are Wiberg–Mayer indices in similar orbitals.", "rates": "A channel with a saddle has transition-state theory's rate, with no tunnelling. One without is a rough ceiling, as no path was calculated: the equilibrium constant, times the rate at which its products would rejoin at every collision of hard spheres 5 Å across. That ceiling and kT/h cap every channel. A barrier to rejoining, a change of spin or the need to line up can make the real rate lower by powers of ten. Each is then slowed to 100 Pa of N2 by Lindemann and Hinshelwood's formula, with strong collisions and harmonic states. They're forward rates alone, and an error of 10 kJ/mol changes one 8-fold at 300 °C. The shared entropies' error can be tenfold too, and isn't in the spread."}, "check_against_measurements": "A check on 9 measured activation energies (of β-hydride elimination from alkyls of B, Al and Ga, and of the decay of SiH4, Si2H6 and GeH4) missed its marks, as only 5 gave a saddle in PBE0. With ωB97M-V added for such saddles, 9 of the same cases give one, and ωB97M-V is off by a mean of 10 kJ/mol (6.3%), and most on Si2H6, whose saddle lies under its products. Its changes between like molecules are 83% off, and too few are clear for a verdict. On 36 measured main-group bond enthalpies (nearly all to H, halogens or alkyls, and none of them to Ga or In), ωB97M-V is off by a mean of 10 kJ/mol (3.1%), and passes the marks that were set beforehand. On 30 measured transition metals' bond enthalpies (nearly all to F, Cl or methyl, and none of them to Zr or Hf), ωB97M-V is off by a mean of 18 kJ/mol (4.8%), and passes the marks that were set beforehand. Those had too few cases like this molecule's fastest channel to check it. Against 5 measured rates of silanes' and aluminium alkyls' eliminations at high pressure, the rates were off by a mean factor of 18.1 in ωB97M-V, 19.8 in PBE0-D3(BJ) and 86.0 in r²SCAN-D4. As free-energy barriers, in ωB97M-V, 8 differences between them of over 0.2 eV (0.68 on average) were 29% off, and 100% had the right sign. So ωB97M-V missed our pass mark (tenfold, with differences under 50% off and 85% right in sign). No transition metal's rate was checked, nor the slowing at low pressure.", "searched": {"starts_of_the_molecule": 42, "channels_ranked_by_the_learned_potential": 8, "saddles_sought": 1, "saddles_that_it_found": 1}, "channels": [{"reaction": "Pt(acac)2 → Pt(acac)(CH3) + CH3C(O)CHCO", "how": "C moves from C to Pt, in a form in which a ligand has partly or wholly let go of the metal", "products_less_the_molecule": {"enthalpy_at_298_K_kJ_per_mol": {"ωB97M-V": 303.6, "PBE0-D3(BJ)": 311.7, "r²SCAN-D4": 310.1, "ωB97M(2)": 315.7, "CCSD(T)": 309.3}, "agreement": "They agree on its sign, and span 12 kJ/mol, or 4% of ωB97M-V's.", "the_same_in_plane_waves": {"rev-vdW-DF2": 294.9, "r²SCAN+rVV10": 314.5, "optB88-vdW": 292.6, "RPBE": 226.2}, "spin–orbit_shift_within_those_kJ_per_mol (self-consistent two-component PBE0's)": -2.9, "PBE0-D3(BJ)_entropy_at_298_K_and_1_bar_J_per_mol_K": 241}, "saddle": {"notes": "It's the lowest of 24 tries with the learned potential, refined in PBE0-D3(BJ). Only the potential's own saddle, which lies close by, was followed downhill to both sides. At the saddle these bonds of the molecule are already open: Pt–O (3.09 Å). So it may join an isomer of the molecule to a complex of the products. The opening's own barrier wasn't calculated, which makes the rate a ceiling for this route, and another molecule's saddle may be of another kind. In ωB97M-V's enthalpy it lies below the separate products.", "over_the_molecule": {"enthalpy_at_298_K_kJ_per_mol": {"ωB97M-V": 190.5, "PBE0-D3(BJ)": 183.1, "r²SCAN-D4": 173.0, "ωB97M(2)": 186.7, "CCSD(T)": 186.3}, "agreement": "They agree on its sign, and span 17 kJ/mol, or 9% of ωB97M-V's.", "the_same_in_plane_waves": {"rev-vdW-DF2": 165.3, "r²SCAN+rVV10": 171.5, "optB88-vdW": 169.0, "RPBE": 169.3}, "spin–orbit_shift_within_those_kJ_per_mol (self-consistent two-component PBE0's)": -0.1, "PBE0-D3(BJ)_entropy_at_298_K_and_1_bar_J_per_mol_K": 9}, "in_PBE0-D3(BJ)": {"imaginary_wavenumber_cm⁻¹": 458, "breaking": [{"bond": "C–C", "length_Å": 1.743, "PBE0_order": 0.7}, {"bond": "Pt–O", "length_Å": 1.986, "PBE0_order": 0.48}], "forming": [{"bond": "Pt–C", "length_Å": 2.195, "PBE0_order": 0.31}], "atoms_Å": "Pt 0.000 0.000 0.000; C -0.793 -4.035 0.611; H -1.753 -4.057 1.131; H -0.985 -4.287 -0.433; H -0.131 -4.780 1.049; C -0.213 -2.665 0.702; O -0.961 -1.727 0.197; C 1.010 -2.408 1.244; H 1.690 -3.200 1.525; C 1.484 -1.054 1.395; C 0.372 0.048 2.162; H 0.134 -0.634 2.975; H -0.634 0.456 1.908; H 1.015 0.865 2.462; O 2.625 -0.685 1.470; C -0.541 0.604 -4.153; H -1.628 0.508 -4.175; H -0.127 -0.348 -4.489; H -0.231 1.394 -4.833; C -0.098 0.863 -2.748; O -0.472 -0.029 -1.921; C 0.654 1.999 -2.457; H 0.891 2.653 -3.283; C 1.124 2.376 -1.198; C 1.919 3.634 -1.048; H 1.432 4.284 -0.319; H 2.031 4.164 -1.990; H 2.905 3.385 -0.651; O 0.946 1.742 -0.113"}}, "ceiling_on_the_forward_rate_at_300_°C": {"log10_per_s_in_100_Pa_of_N2": {"ωB97M-V": -5.2, "PBE0-D3(BJ)": -6.0, "r²SCAN-D4": -5.8, "ωB97M(2)": -6.3, "CCSD(T)": -5.7}, "in_ωB97M-V": {"at_high_pressure": {"log10_per_s": -5.2, "Arrhenius_energy_kJ_per_mol": 304, "log10_of_the_prefactor_per_s": 22.5}, "log10_of_the_share_of_10_Pa_of_this_reactant_that_this_step_alone_would_split_at_equilibrium": -5.4}}}, {"reaction": "Pt(acac)2 → Pt(CH3C(O)CHCO)(acac) + CH3", "how": "a covalent bond breaks", "products_less_the_molecule": {"enthalpy_at_298_K_kJ_per_mol": {"ωB97M-V": 337.2, "PBE0-D3(BJ)": 320.7, "r²SCAN-D4": 289.1, "ωB97M(2)": 338.6, "CCSD(T)": 335.7}, "agreement": "They agree on its sign, and span 49 kJ/mol, or 15% of ωB97M-V's.", "the_same_in_plane_waves": {"rev-vdW-DF2": 300.2, "r²SCAN+rVV10": 290.9, "optB88-vdW": 295.3, "RPBE": 258.5}, "spin–orbit_shift_within_those_kJ_per_mol (self-consistent two-component PBE0's)": -0.4, "PBE0-D3(BJ)_entropy_at_298_K_and_1_bar_J_per_mol_K": 186}, "ceiling_on_the_forward_rate_at_300_°C": {"log10_per_s_in_100_Pa_of_N2": {"ωB97M-V": -10.8, "PBE0-D3(BJ)": -9.3, "r²SCAN-D4": -6.4, "ωB97M(2)": -10.9, "CCSD(T)": -10.7}, "in_ωB97M-V": {"at_high_pressure": {"log10_per_s": -10.8, "Arrhenius_energy_kJ_per_mol": 340, "log10_of_the_prefactor_per_s": 20.1}, "log10_of_the_share_of_10_Pa_of_this_reactant_that_this_step_alone_would_split_at_equilibrium": -8.4}}}, {"reaction": "Pt(acac)2 → Pt(acac) + acac", "how": "a ligand leaves the metal", "products_less_the_molecule": {"enthalpy_at_298_K_kJ_per_mol": {"ωB97M-V": 451.5, "PBE0-D3(BJ)": 459.7, "r²SCAN-D4": 476.9, "ωB97M(2)": 480.4, "CCSD(T)": 469.5}, "agreement": "They agree on its sign, and span 29 kJ/mol, or 6% of ωB97M-V's.", "the_same_in_plane_waves": {"rev-vdW-DF2": 466.8, "r²SCAN+rVV10": 480.1, "optB88-vdW": 460.0, "RPBE": 393.7}, "spin–orbit_shift_within_those_kJ_per_mol (self-consistent two-component PBE0's)": -0.4, "PBE0-D3(BJ)_entropy_at_298_K_and_1_bar_J_per_mol_K": 243}, "ceiling_on_the_forward_rate_at_300_°C": {"log10_per_s_in_100_Pa_of_N2": {"ωB97M-V": -18.6, "PBE0-D3(BJ)": -19.4, "r²SCAN-D4": -20.9, "ωB97M(2)": -21.3, "CCSD(T)": -20.3}, "in_ωB97M-V": {"at_high_pressure": {"log10_per_s": -18.6, "Arrhenius_energy_kJ_per_mol": 452, "log10_of_the_prefactor_per_s": 22.6}, "log10_of_the_share_of_10_Pa_of_this_reactant_that_this_step_alone_would_split_at_equilibrium": -12.1}}}], "these_channels_together": {"conditions": "10 Pa of the vapour in 100 Pa of N2. In ωB97M-V at 300 °C the fastest is Pt(acac)2 → Pt(acac)(CH3) + CH3C(O)CHCO, which has only a ceiling. It's for single molecules, with no oligomer counted.", "fastest_of_them_at_300_°C": "the same in every method", "log10_of_the_ceiling_on_the_forward_rate_per_s": {"100 °C": {"ωB97M-V": -20.1, "PBE0-D3(BJ)": -21.2, "r²SCAN-D4": -20.5, "ωB97M(2)": -21.8, "CCSD(T)": -20.9}, "200 °C": {"ωB97M-V": -11.1, "PBE0-D3(BJ)": -12.0, "r²SCAN-D4": -11.6, "ωB97M(2)": -12.4, "CCSD(T)": -11.7}, "300 °C": {"ωB97M-V": -5.2, "PBE0-D3(BJ)": -6.0, "r²SCAN-D4": -5.7, "ωB97M(2)": -6.3, "CCSD(T)": -5.7}, "400 °C": {"ωB97M-V": -1.1, "PBE0-D3(BJ)": -1.7, "r²SCAN-D4": -1.6, "ωB97M(2)": -2.0, "CCSD(T)": -1.5}}, "spread_across_methods_in_powers_of_ten": {"100 °C": 1.7, "200 °C": 1.3, "300 °C": 1.1, "400 °C": 0.9}, "°C_at_which_the_ceiling_on_the_forward_rate_reaches_0.01_per_s": {"ωB97M-V": 375, "PBE0-D3(BJ)": 395, "r²SCAN-D4": 390, "ωB97M(2)": 400, "CCSD(T)": 385}, "°C_at_which_Pt(acac)2 → Pt(acac)(CH3) + CH3C(O)CHCO_alone_would_split_1%_of_10_Pa_of_its_reactant_at_equilibrium": {"ωB97M-V": 485, "PBE0-D3(BJ)": 505, "r²SCAN-D4": 505, "ωB97M(2)": 515, "CCSD(T)": 500}}, "species": [{"species": "Pt(acac)2", "spin_in_ωB97M-V": "singlet", "spins_relaxed_in_DFT": ["singlet"], "in_PBE0-D3(BJ)": {"ligands": [{"ligand": "acac", "count": 2, "distances_Å": {"Pt–O": [1.976, 1.976]}, "summed_bond_order": 0.88, "intrinsic_charge_e": -0.42}], "centre's_charge_e": {"intrinsic": 0.84, "Bader": 1.01}, "dipole_moment_D": 0.01, "highest_filled_level_eV": -5.95, "orbital_gap_eV": 4.65, "zero_point_energy_kJ_per_mol": 598.5, "entropy_at_298_K_J_per_mol_K": 539, "atoms_Å": "Pt 0.000 0.000 0.000; C -1.173 -3.951 0.948; H -2.211 -3.882 0.618; H -0.619 -4.465 0.160; H -1.122 -4.532 1.865; C -0.618 -2.571 1.120; O -0.662 -1.861 0.069; C -0.116 -2.180 2.362; H -0.154 -2.912 3.155; C 0.432 -0.935 2.679; C 0.928 -0.679 4.069; H 0.797 -1.541 4.718; H 0.395 0.176 4.488; H 1.986 -0.412 4.029; O 0.565 0.051 1.893; C -0.929 0.675 -4.069; H -1.986 0.405 -4.029; H -0.395 -0.179 -4.489; H -0.801 1.538 -4.719; C -0.433 0.933 -2.681; O -0.566 -0.052 -1.893; C 0.116 2.178 -2.365; H 0.155 2.909 -3.159; C 0.618 2.569 -1.123; C 1.174 3.949 -0.952; H 0.620 4.465 -0.166; H 1.124 4.529 -1.871; H 2.212 3.880 -0.623; O 0.662 1.860 -0.071"}}, {"species": "Pt(acac)", "spin_in_ωB97M-V": "doublet", "spins_relaxed_in_DFT": ["doublet", "quartet"], "in_PBE0-D3(BJ)": {"ligands": [{"ligand": "acac", "count": 1, "distances_Å": {"Pt–O": [2.009, 2.009]}, "summed_bond_order": 1.02, "intrinsic_charge_e": -0.45}], "centre's_charge_e": {"intrinsic": 0.45, "Bader": 0.49}, "atoms_Å": "Pt 0.000 0.000 0.000; C -3.506 2.105 -0.959; H -3.915 1.443 -1.724; H -4.308 2.440 -0.305; H -3.075 2.966 -1.473; C -2.423 1.384 -0.211; O -1.478 0.968 -0.956; C -2.546 1.242 1.179; H -3.443 1.679 1.594; C -1.708 0.631 2.125; C -2.124 0.641 3.566; H -3.066 1.162 3.722; H -2.217 -0.387 3.920; H -1.344 1.118 4.162; O -0.598 0.044 1.917"}}, {"species": "acac", "spin_in_ωB97M-V": "doublet", "in_PBE0-D3(BJ)": {"bond_lengths_Å": {"C–H": [1.08, 1.09], "C–C": [1.46, 1.5], "C–O": [1.22]}, "atoms_Å": "C 0.000 0.000 0.000; H -0.935 0.480 0.280; H 0.037 -1.022 0.381; H 0.848 0.515 0.453; C 0.118 0.008 -1.492; O -0.749 0.499 -2.202; C 1.276 -0.571 -2.166; H 1.235 -0.497 -3.248; C 2.431 -1.211 -1.556; C 3.485 -1.723 -2.500; H 3.055 -2.457 -3.186; H 4.295 -2.178 -1.937; H 3.875 -0.906 -3.112; O 2.542 -1.328 -0.346"}}, {"species": "Pt(CH3C(O)CHCO)(acac)", "spin_in_ωB97M-V": "doublet", "spins_relaxed_in_DFT": ["doublet"], "in_PBE0-D3(BJ)": {"ligands": [{"ligand": "acac", "count": 1, "distances_Å": {"Pt–O": [1.974, 2.026]}, "summed_bond_order": 0.82, "intrinsic_charge_e": -0.41}, {"ligand": "CH3C(O)CHCO", "count": 1, "distances_Å": {"Pt–C": [2.021], "Pt–O": [1.994]}, "summed_bond_order": 1.05, "intrinsic_charge_e": -0.4}], "centre's_charge_e": {"intrinsic": 0.81, "Bader": 0.87}, "atoms_Å": "Pt 0.000 0.000 0.000; C 3.791 1.330 1.340; H 4.766 0.853 1.415; H 3.863 2.210 0.700; H 3.479 1.676 2.327; C 2.751 0.405 0.791; O 1.599 0.933 0.687; C 3.098 -0.901 0.449; H 4.128 -1.187 0.601; C 2.240 -1.873 -0.068; C 2.777 -3.236 -0.384; H 3.838 -3.321 -0.165; H 2.225 -3.980 0.193; H 2.603 -3.453 -1.439; O 1.004 -1.732 -0.314; C -3.892 -0.926 -1.250; H -4.116 -1.794 -0.627; H -3.707 -1.293 -2.262; H -4.750 -0.256 -1.259; C -2.670 -0.251 -0.737; O -1.602 -0.961 -0.696; C -2.638 1.063 -0.316; H -3.487 1.730 -0.315; C -1.371 1.480 0.130; O -0.940 2.520 0.566"}}, {"species": "CH3", "spin_in_ωB97M-V": "doublet", "in_PBE0-D3(BJ)": {"bond_lengths_Å": {"C–H": [1.08]}, "atoms_Å": "C 0.000 0.000 0.000; H 0.208 0.568 0.894; H -0.318 -1.029 0.076; H 0.110 0.460 -0.970"}}, {"species": "Pt(acac)(CH3)", "spin_in_ωB97M-V": "singlet", "spins_relaxed_in_DFT": ["singlet", "triplet"], "in_PBE0-D3(BJ)": {"ligands": [{"ligand": "CH3", "count": 1, "distances_Å": {"Pt–C": [2.002]}, "summed_bond_order": 0.8, "intrinsic_charge_e": -0.31}, {"ligand": "acac", "count": 1, "distances_Å": {"Pt–O": [1.924, 2.082]}, "summed_bond_order": 0.93, "intrinsic_charge_e": -0.38}], "centre's_charge_e": {"intrinsic": 0.69, "Bader": 0.67}, "atoms_Å": "Pt 0.000 0.000 0.000; C 1.092 0.515 -1.598; H 1.352 1.577 -1.600; H 0.486 0.311 -2.495; H 2.016 -0.065 -1.674; C 2.525 1.021 3.149; H 3.389 0.432 2.834; H 2.432 0.977 4.231; H 2.705 2.052 2.840; C 1.296 0.504 2.466; O 1.399 0.582 1.186; C 0.241 0.023 3.219; H 0.369 0.052 4.291; C -0.979 -0.495 2.737; C -2.012 -0.952 3.722; H -2.877 -0.287 3.663; H -2.354 -1.951 3.450; H -1.640 -0.958 4.744; O -1.284 -0.599 1.525"}}, {"species": "CH3C(O)CHCO", "spin_in_ωB97M-V": "singlet", "in_PBE0-D3(BJ)": {"bond_lengths_Å": {"C–H": [1.08, 1.09], "C–C": [1.32, 1.47, 1.51], "C–O": [1.15, 1.21]}, "atoms_Å": "C 0.000 0.000 0.000; H -0.542 -0.841 -0.424; H 0.526 0.530 -0.798; H 0.750 -0.366 0.705; C -0.971 0.925 0.684; O -2.165 0.742 0.661; C -0.413 2.088 1.390; H -1.083 2.780 1.883; C 0.881 2.327 1.450; O 2.015 2.519 1.491"}}], "relaxed_again_in_plane_waves": {"method": "From the same search, relaxed in rev-vdW-DF2 with the spin held, and with vibrations by finite differences. Its entropy is harmonic, at 1 bar, with softer modes raised to 50 cm⁻¹.", "species": [{"species": "Pt(acac)2", "in_rev-vdW-DF2": {"spin": "singlet", "entropy_at_298_K_J_per_mol_K": 576, "wavenumbers_cm⁻¹_(imaginary_as_negative)": "41 43 52 54 55 66 92 140 144 170 171 196 237 254 261 278 282 286 318 416 450 468 474 535 538 624 648 656 676 692 698 772 772 926 928 943 946 1004 1005 1013 1014 1018 1019 1019 1021 1190 1192 1264 1264 1349 1350 1351 1351 1399 1409 1421 1421 1422 1422 1425 1427 1449 1460 1516 1523 1525 1540 2957 2957 2957 2957 3013 3013 3013 3013 3054 3055 3055 3055 3109 3110"}}]}, "run_times": ["search over shapes, conformers and spins, with the learned potential OrbMol-v2, 2 runs (25 to 29 atoms): 235 to 277 s each on 16 vCPUs (AMD EPYC).", "rev-vdW-DF2 relaxations and vibrations in plane waves, in the DFT code (29 atoms): 2,147 s on 16 vCPUs (AMD EPYC).", "single points in four functionals in plane waves, in the DFT code, 5 runs (19 to 29 atoms): 146 to 252 s each on 16 vCPUs (AMD EPYC).", "PBE0-D3(BJ) relaxations and vibrations, in the DFT code, 2 runs (25 to 29 atoms): 441 to 866 s each on 16 vCPUs (AMD EPYC).", "single points in four functionals, with PBE0's charges and bond orders, in the DFT code, 3 runs (25 to 29 atoms): 207 to 416 s each on 16 vCPUs (AMD EPYC).", "survey of the ways to fall apart, with the learned potential OrbMol-v2 (29 atoms): 113 s on 16 vCPUs (AMD EPYC).", "PBE0 single points without and with spin–orbit coupling, in the DFT code, 2 runs (29 atoms): 22 to 32 s each on 16 vCPUs (AMD EPYC).", "CCSD(T) in a triple-zeta basis, and MP2 in a quadruple-zeta one, in the DFT code, 2 runs (25 to 29 atoms): 81 to 528 s each on one H200.", "search over shapes, conformers and spins, with the learned potential OrbMol-v2, 5 runs (4 to 19 atoms): 16 to 99 s each on 4 vCPUs (AMD EPYC, Intel Xeon).", "PBE0-D3(BJ) relaxations and vibrations, in the DFT code, 2 runs (15 to 19 atoms): 590 to 837 s each on 8 vCPUs (AMD EPYC).", "single points in four functionals, with PBE0's charges and bond orders, in the DFT code, 2 runs (15 to 19 atoms): 403 to 966 s each on 8 vCPUs (AMD EPYC).", "PBE0 single points without and with spin–orbit coupling, in the DFT code, 3 runs (15 to 25 atoms): 36 to 382 s each on 8 vCPUs (AMD EPYC).", "CCSD(T) in a triple-zeta basis, and MP2 in a quadruple-zeta one, in the DFT code, in which at least one calculation stopped for want of memory (15 atoms): 450 s on 16 vCPUs (AMD EPYC).", "CCSD(T) in a triple-zeta basis, and MP2 in a quadruple-zeta one, in the DFT code, 2 runs (15 to 19 atoms): 663 to 1,815 s each on 32 vCPUs (AMD EPYC).", "single points in four functionals in plane waves, in the DFT code, 4 runs (4 to 15 atoms): 67 to 197 s each on 8 vCPUs (AMD EPYC).", "PBE0-D3(BJ) relaxations and vibrations, in the DFT code, 3 runs (4 to 14 atoms): 8 to 58 s each on 4 vCPUs (AMD EPYC).", "single points in four functionals, with PBE0's charges and bond orders, in the DFT code, 3 runs (4 to 14 atoms): 8 to 64 s each on 4 vCPUs (AMD EPYC).", "PBE0 single points without and with spin–orbit coupling, in the DFT code, 3 runs (4 to 14 atoms): 3 to 105 s each on 4 vCPUs (AMD EPYC).", "CCSD(T) in a triple-zeta basis, and MP2 in a quadruple-zeta one, in the DFT code (14 atoms): 371 s on 16 vCPUs (AMD EPYC).", "CCSD(T) in a triple-zeta basis, and MP2 in a quadruple-zeta one, in the DFT code (4 atoms): 4 s on 4 vCPUs (AMD EPYC).", "search for a saddle point, with the learned potential OrbMol-v2 (29 atoms): 388 s on 16 vCPUs (AMD EPYC).", "single points in four functionals in plane waves, in the DFT code, in which at least one calculation stopped for want of memory (19 atoms): 123 s on 8 vCPUs (AMD EPYC).", "CCSD(T) in a triple-zeta basis, and MP2 in a quadruple-zeta one, in the DFT code (10 atoms): 28 s on 8 vCPUs (AMD EPYC).", "PBE0-D3(BJ) saddle search and vibrations, in the DFT code (29 atoms): 426 s on 16 vCPUs (AMD EPYC).", "CCSD(T) in a triple-zeta basis, and MP2 in a quadruple-zeta one, in the DFT code (29 atoms): 119 s on one H100."]}